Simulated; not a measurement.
{"series": "Kinks in the step along [1-10] on Ir(110)", "what_changes": "the kinks' spacing", "about": "These values are gathered from the members' own records, and the series may have further members that aren't given here. A pair of members is compared in the methods that have both. The methods disagree on it if two put it in opposite orders, each by more than any stated margin, and it's otherwise too close to tell if one is within that margin. Signs are counted likewise. A percentage is null where the mean size is within the margin. Agreement between methods doesn't show that they're right.", "quantities": [{"quantity": "the kink's energy, in meV", "methods_and_checks": ["Single points in VASP on PBEsol's structures, each stretched to the method's own bulk lattice, at 0 K and with no reconstruction. The slabs are about 12.5 Å thick, with 0.3 eV of smearing. The method missed our check against ten measured kink energies: r²SCAN+rVV10 was within about 35% on Cu, Ag and Ni, up to 53% high on Pt, and far off on Pb. It was far off on TiN too, in a comparison that isn't like for like."], "members": [{"member": "8.1 Å", "r²SCAN+rVV10": 350.0, "PBEsol": 362.0, "RPBE": 307.0, "LDA": 368.0}, {"member": "10.8 Å", "note": "A numerical check moves PBEsol's 367 meV by 87 meV, so the values may be off by about as much. ", "r²SCAN+rVV10": 358.0, "PBEsol": 367.0, "RPBE": 311.0, "LDA": 374.0}], "agreement": {"margin": 15.0, "all methods": {"on_each_member's_sign": {"agree": 2, "disagree": 0}, "on_each_pair's_order": {"agree": 0, "disagree": 0, "too_close_to_tell": 1}}, "PBEsol against r²SCAN+rVV10": {"on_each_member's_sign": {"agree": 2, "disagree": 0}, "on_each_pair's_order": {"agree": 0, "disagree": 0, "too_close_to_tell": 1}, "mean_difference": 10.5, "mean_absolute_difference_as_percent_of_the_mean_size": 3.0, "mean_absolute_difference_in_changes_between_members_as_percent_of_their_mean_size": null}, "RPBE against r²SCAN+rVV10": {"on_each_member's_sign": {"agree": 2, "disagree": 0}, "on_each_pair's_order": {"agree": 0, "disagree": 0, "too_close_to_tell": 1}, "mean_difference": -45.0, "mean_absolute_difference_as_percent_of_the_mean_size": 12.7, "mean_absolute_difference_in_changes_between_members_as_percent_of_their_mean_size": null}, "LDA against r²SCAN+rVV10": {"on_each_member's_sign": {"agree": 2, "disagree": 0}, "on_each_pair's_order": {"agree": 0, "disagree": 0, "too_close_to_tell": 1}, "mean_difference": 17.0, "mean_absolute_difference_as_percent_of_the_mean_size": 4.8, "mean_absolute_difference_in_changes_between_members_as_percent_of_their_mean_size": null}}}]}